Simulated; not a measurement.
{"property": "adsorption energy", "adsorbate": "tBuOH", "adsorbate_name": "tert-butanol", "adsorbate_formula": "C4H10O", "surface": "bare Ir(111)", "series": ["Adsorption of water and the alcohols, ROH, on bare Ir(111), changing the group R", "Adsorption of tBuOH on the close-packed faces of bare metals, changing the metal"], "definition": "The energy of the slab with one adsorbate, less those of the relaxed clean slab and the free adsorbate, so that a negative one means binding. It has no zero-point, thermal or spin–orbit term.", "method": "Plane-wave PAW DFT, with a dipole correction and Gaussian smearing of 0.2 eV, extrapolated to none. r²SCAN+rVV10 relaxed the slabs at a cutoff of 570 eV with a shifted 2×2 mesh, and their energies are single points with a shifted 3×3 mesh. rev-vdW-DF2 and vdW-DF2 each relaxed the lowest structure and its references again, with no search of its own (so a looser form may be lower in it) and with the slab scaled to its own lattice, at 510 eV (570 for vdW-DF2). The free adsorbate is in a box, at Γ with 0.01 eV of smearing, relaxed from a conformer that the learned potential OrbMol chose. The DFT code's cutoffs are the middle of a smooth edge, and its single points have its search for lower electronic states. The slab's runs have no spin.", "slab": "The slab was cut from the bulk crystal, with 4 atomic layers. The lowest 2 are held at the bulk's places. Its cell has 64 Ir, and one adsorbate on one side, which is 0.98 per nm².", "search": "The learned potential PET-MAD with D3 and another learned potential proposed poses from 240 starts and 48 further moves. DFT took a few steps in 10 trials, and went on to relax 4. The search was for the whole molecule, and didn't look for its reactions, whose products may lie much lower. Starts were put in contact, so a barrier may lie between the gas and a structure here.", "known_errors": "Against 16 measured energies of NH₃ and small organic molecules on Cu, Ag, Au and Pt, r²SCAN+rVV10 failed our check. It missed them by 0.22 eV on average (31% of their mean), always binding too strongly, and changes between like cases by 0.22 eV (42%). The other methods' errors in the energies were 11% in rev-vdW-DF2, 34% in vdW-DF2 and 55% in RPBE (4 cases). Against the RPA on its own structures, on Cu, Ru, Mo and TiN, r²SCAN+rVV10 bound molecules more strongly by 0.42 eV on average (44%, in 38 cases), and atoms and radicals by 0.45 eV (12%, in 17). rev-vdW-DF2 did so by 21% and 13%. In 70 random cases, two searches that were at least as thorough as this one differed by over 0.05 eV in five (by up to 1.2 eV, or about 50%), and in a sixth only one of them found a minimum with the molecule whole. So a lower structure is missed in a few per cent or more. In 25 cases, 1.3 to 2 times the area moved the energy by 0.02 eV on average (1%), and 0.19 at most. On ten metallic faces two more held layers moved CO's and O's energies by 0.06 eV on average (2%), and by 0.13 at most. ", "adsorption_energy_eV": {"r²SCAN+rVV10": -1.0, "rev-vdW-DF2": -0.79, "vdW-DF2": -0.59}, "agreement": "The 3 functionals agree on the sign. They span 0.41 eV, or 41% of r²SCAN+rVV10's value.", "log10_of_the_desorption_rate_per_s": {"about": "Only an estimate, which takes the binding energy for the barrier. Its prefactor of 1e16 per second is assumed, and could be off by two or three powers of ten. Each 0.1 eV of error in the energy is about another, and r²SCAN+rVV10 mostly binds too strongly, so the true rate is probably higher, and may lie outside the range. A reaction may come first.", "150 °C": {"r²SCAN+rVV10": 4, "range_over_the_functionals": [4, 9]}, "300 °C": {"r²SCAN+rVV10": 7, "range_over_the_functionals": [7, 11]}}, "in_r²SCAN+rVV10": {"geometry": {"about": "A bond here is a distance within 0.4 Å of the sum of two covalent radii, or 0.3 Å with H.", "binding": "Its O is bonded to 1 Ir of the surface.", "bonds_to_the_surface": {"adsorbate O (which had bonds to 1 C and 1 H) to surface Ir": {"ang": [2.24], "bond_index_ICOBI": [0.23]}}, "height_of_its_lowest_O_over_the_outermost_Ir_ang": 2.28, "its_most_changed_bonds_free_and_adsorbed_ang": {"C–O": [[1.438, 1.48]], "C–C": [[1.525, 1.512], [1.525, 1.516], [1.519, 1.522]]}, "angles_free_and_adsorbed_deg": {"at its bonded O": [[107.7], [108.6]]}, "largest_move_in_the_slab_but_for_H_ang": {"Ir": 0.06}, "shortest_distance_to_its_periodic_images_ang": 6.59}, "parts_of_the_energy_eV": {"straining_the_slab": 0.04, "straining_the_adsorbate": 0.07, "joining_the_two_in_those_shapes": -1.11}, "rVV10's_term_within_the_whole_eV": -0.48, "bader_charges_e": {"net_on_the_adsorbate's_atoms": 0.09, "at_its_closest_bonds_before_and_after": {"adsorbate O (which had bonds to 1 C and 1 H)": [-1.11, -1.08], "surface Ir": [-0.07, 0.12]}}, "dipole_of_the_free_adsorbate_debye": 1.57, "work_function_clean_and_covered_eV": [5.63, 4.34], "d_band_centre_of_the_clean_site_from_the_fermi_level_eV": {"Ir": -2.32}, "structure": {"about": "In Å, from the slab's nearest atom, with z along the outward normal.", "cell_ang": [[10.844, 0.0, 0.0], [-5.422, 9.391, 0.0], [0.0, 0.0, 28.0]], "adsorbate": ["C -0.31 -0.01 4.60", "C 0.53 -0.36 3.38", "C 0.79 -1.85 3.30", "C 1.81 0.45 3.34", "O -0.27 0.08 2.22", "H 0.22 -0.27 5.51", "H -1.25 -0.56 4.59", "H -0.53 1.06 4.62", "H -0.14 -2.42 3.23", "H 1.41 -2.09 2.42", "H 1.34 -2.18 4.19", "H 2.41 0.18 2.46", "H 1.59 1.52 3.29", "H 2.40 0.24 4.23", "H -1.15 -0.32 2.29"], "nearest_atoms_of_the_slab": ["Ir 0.00 0.00 0.00", "Ir 1.35 -2.36 -0.06", "Ir 2.72 0.01 -0.06", "Ir -2.75 0.00 -0.07", "Ir -1.38 -2.36 -0.07", "Ir -1.37 2.37 -0.06", "Ir 1.35 2.37 -0.07", "Ir 4.06 -2.35 -0.06", "Ir 4.05 2.35 -0.06", "Ir 2.70 -4.69 -0.06", "Ir -0.01 -4.69 -0.06"]}}, "as_the_other_functionals_relaxed_it": {"rev-vdW-DF2": {"lattice_longer_by_percent": 0.6, "bond_from_its_O_to_Ir_ang": 2.27}, "vdW-DF2": {"lattice_longer_by_percent": 4.0, "bond_from_its_O_to_Ir_ang": 2.45}}, "orbital_levels_from_the_vacuum_eV": {"about": "An empty level within 1.2 eV of the vacuum is left out.", "r²SCAN+rVV10": {"free_adsorbate": {"highest_filled": -6.47}}}, "runs_below": "They are those on the slab with its adsorbate, and any that ran out of memory. The references' had like inputs, and are left out with their warnings. The first steps were stopped after six on purpose, which the DFT code can call a failure.", "run_times": ["relaxations with a learned potential, and not DFT (79 atoms): 23 s on one shared H100.", "search for poses with the learned potential PET-MAD-S 1.6.0 and D3 (79 atoms): 886 s on 16 vCPUs (Intel Xeon).", "r²SCAN+rVV10 first steps from several poses in the DFT code, 3 runs (79 atoms): 492 to 1,088 s each on 8 vCPUs (AMD EPYC, Intel Xeon).", "r²SCAN+rVV10 relaxation, 4 runs (79 atoms): 557 to 1,691 s each on 8 vCPUs (AMD EPYC, Intel Xeon).", "r²SCAN+rVV10 single point (79 atoms): 849 s on 8 vCPUs (AMD EPYC).", "rev-vdW-DF2 relaxation (79 atoms): 1,257 s on 8 vCPUs (Intel Xeon).", "rev-vdW-DF2 single point (79 atoms): 102 s on 8 vCPUs (AMD EPYC).", "vdW-DF2 relaxation (79 atoms): 551 s on 8 vCPUs (AMD EPYC).", "vdW-DF2 single point (79 atoms): 356 s on 8 vCPUs (Intel Xeon)."]}